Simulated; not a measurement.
{"formula": "AgMgTe2", "space_group": "Amm2", "property": "relaxed structure and formation energy", "method": {"name": "r²SCAN+rVV10", "program": "dft"}, "notes": ["A learned potential took the relaxation's first steps, and DFT finished it. No distortion of lower symmetry was looked for, except any that an order of spins or orbitals brings, so the crystal may be unstable against one.", "The values with spin–orbit coupling rest on a further run, with no atom moved. All the others leave it out.", "The hull is built from a list of measured and predicted phases of these elements, in the same method. Most of those were relaxed by a learned potential and then loosely by DFT, which in a few left the potential's cell as it was.", "In our tests the cohesive energies of 22 transition metals missed by 0.4 eV per atom on average, and a compound carries its elements' errors in proportion.", "The states at the Fermi level are averaged over about 0.1 eV.", "A label such as Te1 counts that element's sites, in the structure's order.", "The formation energy is relative to fcc Ag, hcp Mg and trigonal Te.", "Our list of phases has no other structure of this formula, so none was compared."], "values": {"formation_energy_eV_per_atom": -0.449, "energy_above_hull_meV_per_atom": 107, "cohesive_energy_eV_per_atom": 2.95, "band_gap_eV": 0.0, "states_at_fermi_level_per_eV_per_atom": 0.39, "unenhanced_sommerfeld_coefficient_mJ_per_K2_per_mol_of_atoms": 0.92, "density_g_per_cm3": 6.1, "volume_Å3_per_atom": 26.36, "magnetic_order": "none", "formation_energy_with_spin_orbit_eV_per_atom": -0.449, "band_gap_with_spin_orbit_eV": 0.0, "states_at_fermi_level_with_spin_orbit_per_eV_per_atom": 0.35, "dimensions_of_bonding": 3, "is_polar": true, "nearest_neighbours_Å": {"Mg–Te": 2.84, "Ag–Te": 2.87}, "neighbours": {"Ag": "5 Te (2 at 2.87, 2 at 2.88 and 1 at 2.90 Å) and 2 Mg at 3.25 Å", "Mg": "5 Te (1 at 2.84, 2 at 2.88 and 2 at 2.90 Å) and 2 Ag at 3.25 Å", "Te1": "3 Ag (2 at 2.87 and 1 at 2.90 Å) and 2 Mg at 2.90 Å", "Te2": "3 Mg (1 at 2.84 and 2 at 2.88 Å) and 2 Ag at 2.88 Å"}, "lowest_mixture_of_other_formulas": [{"formula": "Ag2Te", "space_group": "P2_1/c", "share_of_atoms": 0.375, "formation_energy_eV_per_atom": -0.081, "structure_is_from": "the Materials Project"}, {"formula": "MgTe2", "space_group": "Pa-3", "share_of_atoms": 0.375, "formation_energy_eV_per_atom": -0.716, "structure_is_from": "the Materials Project"}, {"formula": "MgTe", "space_group": "P6_3mc", "share_of_atoms": 0.25, "formation_energy_eV_per_atom": -1.029, "structure_is_from": "the Materials Project"}], "energy_above_that_mixture_meV_per_atom": 107}, "structure": {"cell": {"a": 5.381, "b": 5.621, "c": 6.971}, "sites": [["Ag", "2a", 0, 0, 0], ["Mg", "2b", 0.5, 0, 0.2607], ["Te", "2a", 0, 0, 0.4156], ["Te", "2b", 0.5, 0, 0.8529]], "relaxed_in": "r²SCAN+rVV10", "before_relaxation": {"source": "a calculated one from the Alexandria database", "space_group": "Amm2", "cell": {"a": 5.382, "b": 5.625, "c": 7.278}, "sites": [["Ag", "2a", 0, 0, 0], ["Mg", "2b", 0.5, 0, 0.2397], ["Te", "2a", 0, 0, 0.4009], ["Te", "2b", 0.5, 0, 0.846]]}}, "notes_on_the_results": {"notes": ["Through its 5 Te, Ag shares edges with 6 Mg, and corners with 8 Ag (Ag–Te–Ag 102 to 156°). Through its 5 Te, Mg shares edges with 6 Ag, and corners with 8 Mg (Mg–Te–Mg 103 to 154°).", "No lower state came from starting with parallel spins."], "on_the_method": {"known_error": "On compounds with a large volume per atom in our tests, it missed measured formation enthalpies by 0.06 eV per atom and volumes by 1.7% on average. Its competing phases and elements may have used any of our builds. Put on one zero, their energies agreed within 0.13 meV per atom in nine of ten, but about one magnetic run in fifty ended in another state."}}, "run_times": {"relaxation_and_ground_state": ["The learned potential PET-MAD, first guess at the structure, which DFT may not use (4 atoms): 11 s on 4 vCPUs (AMD EPYC).", "r²SCAN+rVV10 single point, 4 runs (4 atoms): from 6 s (320 k-points, light settings) to 16 s (320 k-points, spin-polarised, light settings) on 4 vCPUs, summing to 43 s.", "r²SCAN+rVV10 relaxation (4 atoms, 384 k-points, 7 steps): 15 s on 4 vCPUs (AMD EPYC).", "r²SCAN+rVV10 relaxation (4 atoms, 2,016 k-points, 7 steps): 33 s on 16 vCPUs (AMD EPYC).", "r²SCAN+rVV10 single point with band energies (4 atoms, 392 k-points, bands at 335 k-points): 10 s on 16 vCPUs (AMD EPYC).", "r²SCAN+rVV10 single point with density of states (4 atoms, 1,859 k-points): 15 s on 16 vCPUs (AMD EPYC).", "r²SCAN+rVV10+SOC single point with density of states (4 atoms, 1,859 k-points): 56 s on 16 vCPUs (Intel Xeon).", "Together these used 35 vCPU-minutes."]}}